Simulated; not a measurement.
{"formula": "Mg6Ga12Sn", "space_group": "R-3", "property": "optical response and colour of a metal", "method": {"name": "r²SCAN", "program": "dft", "known_error": "In our tests on 21 metals, its reflectance near 633 nm missed the measured one by 4 percentage points in the median, but by 19 to 28 in copper, TiN and AuAl₂, and in an earlier test by 38 in VN."}, "notes": ["The spectrum is that of independent particles, without local fields or spin–orbit coupling. The free electrons' damping isn't calculated, but taken as 0.1 eV. The transitions between bands are smeared by 0.1 eV, and their lifetimes, which would smooth peaks and dips, are left out.", "A reflectance is a flat surface's at normal incidence, and the colour is that of its mirror reflection in daylight. They and ε are means over polarisations. The film is free-standing and has that mean ε, and the sunlight is AM1.5G. The sphere is far smaller than the wavelength, and a value for a range is a mean over photon energy.", "The lowest plasmon is taken as the first energy at which ε₁ rises through zero with an ε₂ under 2, or under 5 if that zero is sharp. The strongest peak of energy loss can lie far higher. Over 8 eV ε₁ often grazes zero, so the plasmon can be many eV wide, and another zero could have counted. Its energy hasn't been tested against measurement.", "The remaining notes are on the crystal's structure and ground state.", "r²SCAN puts grey tin, the reference for Sn, about 0.1 eV per atom too far below white tin, the metal (against the real difference in Mehl et al., arXiv:2010.07168). So a metal's formation energy can be about 0.1 eV too high for each Sn atom, as our fit to measured intermetallics also finds, with a wide scatter. That changes its energy above the hull only where elemental Sn is a competing phase."], "structure": {"cell": {"a": 11.603, "c": 9.668}, "sites": [["Mg", "18f", 0.0359, 0.46, 0.7718], ["Ga", "18f", 0.0543, 0.1555, 0.3774], ["Ga", "18f", 0.0662, 0.2226, 0.8033], ["Sn", "3a", 0, 0, 0]], "relaxed_in": "r²SCAN", "starting_structure": "a calculated one from the Alexandria database"}, "values": {"unscreened_plasma_energy_of_free_electrons_eV": 5.02, "least_unscreened_plasma_energy_over_polarisations_eV": 4.84, "polarisation_of_plasmon_and_onset": "none, as they are those of the mean ε", "lowest_plasmon_eV": 13.34, "interband_onset_eV": null, "reflectance_percent": {"450 nm": 78, "550 nm": 79, "633 nm": 79, "650 nm": 79}, "permittivity_at_633_nm": {"ε1": -30, "ε2": 31}, "interband_ε2": {"0.5 eV": 162, "0.75 eV": 121, "1 eV": 89, "1.25 eV": 66, "1.5 eV": 48, "2 eV": 29, "3 eV": 12, "5 eV": 2.7}, "plasmonic_quality_−ε1/ε2_at_633_nm": 0.97, "colour_CIELAB": {"L*": 91, "a*": 0, "b*": 1, "C*": 1}, "sunlight_absorbed_by_an_opaque_piece_percent": 20, "daylight_through_a_10_nm_film_percent": 12, "width_of_hyperbolic_range_eV": 0.0, "absorption_of_a_small_sphere_in_water_um2_per_um3": {"400 to 700 nm": 7.1, "700 to 1350 nm": 1.8}, "mean_interband_ε2_from_800_to_2500_nm": 92}, "ground_state": {"method": "r²SCAN", "program": "dft", "energy_above_hull_meV_per_atom": 132, "magnetic_order": "none"}, "notes_on_the_results": {"notes": ["The free electrons' plasma energy is 5.02 eV (5.1 across c and 4.8 along c). With the transitions between bands, the lowest plasmon lies at 13.34 eV, where the mean ε₁ rises through zero and ε₂, with the free electrons' part, is 0.10.", "The mean ε₂ of the transitions between bands is already over 1 at 0.3 eV, the lowest energy that is looked at, so no onset is given. A clear window, in which it stays under 1 just above the plasmon, is looked for only where the plasmon lies under 5 eV.", "At 633 nm, depending on the polarisation, it reflects 78% across c and 81% along c, a contrast of 2 points by the unrounded values.", "The absorption of a small sphere of it in water has no strong, clear peak between 0.5 and 5 eV, but rises to 70 μm² per μm³ by 5 eV. The sphere's plasmon needs ε₁ near −3.5 and a small ε₂."]}, "run_times": {"this_property": ["r²SCAN single point with independent-particle optics (19 atoms, 176 k-points, 225 bands, k·p interpolation between the k-points): 57 s on 16 vCPUs (Intel Xeon)."]}}